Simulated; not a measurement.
{"formula": "MgCr3(SO4)3(SeO4)3", "space_group": "P1", "property": "band gap", "method": {"name": "HSE06, without phonons or spin–orbit coupling", "program": "dft", "known_error": "In our tests on 44 magnetic insulators of 3d metals, HSE06 missed the measured gap, mostly an edge of absorption, by 0.7 eV on average, and was usually too wide."}, "notes": ["The least direct gap is taken within one spin.", "HSE06's band edges were sought on its k-mesh, at points where the ground state's bands lie at or near their edges, and where its own levels pointed to a narrower gap. So a place that symmetry doesn't fix is usually taken from those bands, and is only rough.", "HSE06 can hold up moments and open a false gap in a compound that is really a metal, as many with one d electron or a mixed valence are.", "Coordinates of k are in the reciprocal axes of the conventional cell.", "The remaining notes are on the crystal's structure and ground state.", "r²SCAN+U can choose the wrong magnetic order, or give one to a crystal that really has none."], "values": {"band_gap_eV": 1.46, "gap_type": "indirect", "valence_top_at": "near k = (0.29, 0.28, −0.36)", "conduction_bottom_at": "Γ", "least_direct_gap_eV": 1.5, "least_direct_gap_at": "zone-boundary point k = (0.5, 0, −0.5)", "sizes_of_the_largest_moments_within_atomic_spheres_μB": {"Cr": 2.46}}, "structure": {"cell": {"a": 8.305, "b": 8.326, "c": 8.826, "alpha": 90.43, "beta": 117.39, "gamma": 119.89}, "sites": [["Mg", "1a", -0.0032, 0.0017, 0.002], ["Cr", "1a", 0.5822, 0.7794, 0.3637], ["Cr", "1a", 0.5949, 0.2803, 0.8879], ["Cr", "1a", 0.9932, 0.481, 0.5064], ["Se", "1a", 0.0792, 0.6675, 0.1873], ["Se", "1a", 0.0795, 0.8808, 0.692], ["Se", "1a", 0.4979, 0.5927, 0.6883], ["S", "1a", 0.5172, 0.3979, 0.186], ["S", "1a", 0.7745, 0.095, 0.182], ["S", "1a", 0.7845, 0.1688, 0.6871], ["O", "1a", 0.0099, 0.8427, 0.8381], ["O", "1a", 0.1241, 0.6341, 0.3821], ["O", "1a", 0.1581, 0.7385, 0.6772], ["O", "1a", 0.2493, 0.4699, 0.6538], ["O", "1a", 0.2811, 0.1117, 0.7463], ["O", "1a", 0.3099, 0.7593, 0.1955], ["O", "1a", 0.3361, 0.1996, 0.1379], ["O", "1a", 0.4552, 0.5348, 0.1904], ["O", "1a", 0.4852, 0.604, 0.4971], ["O", "1a", 0.5824, 0.4245, 0.0496], ["O", "1a", 0.5934, 0.4534, 0.7478], ["O", "1a", 0.5995, 0.1081, 0.0321], ["O", "1a", 0.6227, 0.1424, 0.7352], ["O", "1a", 0.6523, 0.8011, 0.8392], ["O", "1a", 0.6543, 0.009, 0.5208], ["O", "1a", 0.6629, 0.8973, 0.1939], ["O", "1a", 0.7126, 0.456, 0.3622], ["O", "1a", 0.8849, 0.8485, 0.4939], ["O", "1a", 0.8741, 0.3585, 0.6537], ["O", "1a", 0.865, 0.2321, 0.3497], ["O", "1a", 0.9085, 0.4498, 0.0314], ["O", "1a", 0.9451, 0.1353, 0.15], ["O", "1a", 0.9604, 0.1639, 0.8312], ["O", "1a", 0.9984, 0.8114, 0.1497]], "relaxed_in": "r²SCAN+U (U = 1 eV on Cr)", "starting_structure": "a calculated one from the Materials Project"}, "ground_state": {"method": "r²SCAN+U", "program": "dft", "energy_above_hull_meV_per_atom": 10, "band_gap_eV": 0.2, "magnetic_order": "ferromagnetic"}, "notes_on_the_results": {"notes": ["Both edges belong to the majority spin."]}, "run_times": {"this_property": ["HSE06 single point with band energies, 2 runs (34 atoms, 3×3×3 k-mesh, spin-polarised): 2.2 min (bands at 14 k-points) and 2.5 min (bands at 10 k-points) on 32 vCPUs (AMD EPYC)."]}}